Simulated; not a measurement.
{"formula": "ZrPd2Al5", "space_group": "I4/mmm", "property": "electric field gradients and quadrupole couplings", "method": {"name": "r²SCAN", "program": "our DFT code", "known_error": "In our tests on 74 crystals, 83 quadrupole couplings of various elements lay typically 10% from the measured ones, and within 25% four times in five, though small ones can be far off."}, "notes": ["The gradients are for atoms at rest. Vzz is the tensor's principal value of largest size. A coupling is the size of eQVzz/h, for the isotope's tabulated quadrupole moment Q (Stone, IAEA, INDC(NDS)-0833, 2021). A site's number counts its element's sites in the structure's order.", "The gradient at Pd is what is left of large parts that cancel. In our repeats of gradients over 0.3 × 10²¹ V/m² that passed our other checks, our DFT code's and VASP's sizes differed by over a quarter at 3 of 36 sites of Pd and 12 of 55 of Pt."], "caution": "Some of these results are doubtful; see the notes after them.", "values": {"sites": {"Zr": {"Vzz_1e21_V_per_m2": -3.02, "asymmetry": 0.0, "isotope": "91Zr", "quadrupole_coupling_size_MHz": 12.9, "highest_NQR_line_MHz": 3.86}, "Pd": {"Vzz_1e21_V_per_m2": -0.19, "asymmetry": 0.0, "isotope": "105Pd", "quadrupole_coupling_size_MHz": 3.0, "highest_NQR_line_MHz": 0.901}, "Al1": {"Vzz_1e21_V_per_m2": 2.36, "asymmetry": 0.0, "Vzz_axis": "along c", "isotope": "27Al", "quadrupole_coupling_size_MHz": 8.37, "highest_NQR_line_MHz": 2.51}, "Al2": {"Vzz_1e21_V_per_m2": 2.09, "asymmetry": 0.36, "Vzz_axis": "at right angles to c", "isotope": "27Al", "quadrupole_coupling_size_MHz": 7.41, "highest_NQR_line_MHz": 2.17}}}, "structure": {"cell": {"a": 4.097, "c": 15.036}, "sites": [["Zr", "2a", 0, 0, 0], ["Pd", "4e", 0, 0, 0.2369], ["Al", "2b", 0, 0, 0.5], ["Al", "8g", 0, 0.5, 0.139]], "relaxed_in": "r²SCAN", "starting_structure": "a calculated one, made by putting other elements into a structure from the Materials Project or the Crystallography Open Database and relaxing it with the learned potential PET-OMat"}, "ground_state": {"method": "r²SCAN", "program": "our DFT code", "energy_above_hull_meV_per_atom": 0, "magnetic_order": "none"}, "notes_on_the_results": {"notes": ["By Löwdin's projections, Al1's p orbital along the axis of Vzz holds 0.62 electrons, and the two across it 0.76 each on average; Al2's p orbital along the axis of Vzz holds 0.68 electrons, and the two across it 0.78 each on average. These counts move charge from anions to cations, so they compare only between sites with like neighbours, and to about 0.03 electron. In our tests an imbalance of under 0.2 electron followed the gradient poorly.", "At Zr and Pd, a coarser mesh of k-points may change the gradient by up to a quarter, or by 0.04 × 10²¹ V/m² where it is small."]}, "run_times": {"this_property": ["Our DFT code, r²SCAN single point with electric field gradients (8 atoms, 3,087 k-points): 9 s on 16 vCPUs (AMD EPYC).", "Our DFT code, r²SCAN single point with electric field gradients (8 atoms, 1,728 k-points): 16 s on 4 vCPUs (AMD EPYC).", "Our DFT code, r²SCAN single point (8 atoms, 800 k-points): 12 s on 4 vCPUs (AMD EPYC).", "Together these used 4.3 vCPU-minutes."]}}